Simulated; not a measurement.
{"formula": "MoPd2Ge3", "space_group": "Pmc2_1", "property": "optical response and colour of a metal", "method": {"name": "r²SCAN", "program": "dft", "known_error": "In our tests on 21 metals, its reflectance near 633 nm missed the measured one by 4 percentage points in the median, but by 19 to 28 in copper, TiN and AuAl₂, and in an earlier test by 38 in VN."}, "notes": ["The spectrum is that of independent particles, without local fields or spin–orbit coupling. The free electrons' damping isn't calculated, but taken as 0.1 eV. The transitions between bands are smeared by 0.1 eV, and their lifetimes, which would smooth peaks and dips, are left out.", "A reflectance is a flat surface's at normal incidence, and the colour is that of its mirror reflection in daylight. They and ε are means over polarisations. The film is free-standing and has that mean ε, and the sunlight is AM1.5G. The sphere is far smaller than the wavelength, and a value for a range is a mean over photon energy.", "The lowest plasmon is taken as the first energy at which ε₁ rises through zero with an ε₂ under 2, or under 5 if that zero is sharp. The strongest peak of energy loss can lie far higher. Over 8 eV ε₁ often grazes zero, so the plasmon can be many eV wide, and another zero could have counted. Its energy hasn't been tested against measurement."], "values": {"unscreened_plasma_energy_of_free_electrons_eV": 3.2, "least_unscreened_plasma_energy_over_polarisations_eV": 2.23, "polarisation_of_plasmon_and_onset": "along a", "lowest_plasmon_eV": 18.93, "interband_onset_eV": null, "reflectance_percent": {"450 nm": 49, "550 nm": 49, "633 nm": 51, "650 nm": 51}, "permittivity_at_633_nm": {"ε1": 8.4, "ε2": 22}, "interband_ε2": {"0.5 eV": 29, "0.75 eV": 20, "1 eV": 20, "1.25 eV": 24, "1.5 eV": 22, "2 eV": 21, "3 eV": 19, "5 eV": 12}, "colour_CIELAB": {"L*": 76, "a*": 0, "b*": 0, "C*": 1}, "sunlight_absorbed_by_an_opaque_piece_percent": 49, "daylight_through_a_10_nm_film_percent": 22, "width_of_hyperbolic_range_eV": 0.0, "absorption_of_a_small_sphere_in_water_um2_per_um3": {"400 to 700 nm": 10, "700 to 1350 nm": 4.2}, "mean_interband_ε2_from_800_to_2500_nm": 22}, "structure": {"cell": {"a": 3.546, "b": 9.432, "c": 5.666}, "sites": [["Mo", "2a", 0, 0.1059, 0], ["Pd", "2a", 0, 0.21, 0.4971], ["Pd", "2b", 0.5, 0.462, 0.5119], ["Ge", "2a", 0, 0.3772, 0.8322], ["Ge", "2b", 0.5, 0.0591, 0.682], ["Ge", "2b", 0.5, 0.279, 0.1877]], "relaxed_in": "r²SCAN", "starting_structure": "a calculated one from the Alexandria database"}, "ground_state": {"method": "r²SCAN", "program": "dft", "energy_above_hull_meV_per_atom": 10, "magnetic_order": "none"}, "notes_on_the_results": {"notes": ["The free electrons' plasma energy is 3.20 eV (3.8 along a, 2.2 along b and 3.3 along c). The plasmon is given for light polarised along a, where the crystal conducts best. That polarisation's ε₁ first rises through zero at 0.90 eV, but with an ε₂ of 19 that is too damped to count as a plasmon. The lowest zero that is sharp, or has little loss, is the plasmon at 18.93 eV.", "Up to 8 eV, the mean ε₂ of the transitions between bands has a local peak of 24 at 1.3 eV. For light polarised along a, the ε₂ of the transitions between bands is already over 1 at 0.3 eV, the lowest energy that is looked at, so no onset is given. A clear window, in which it stays under 1 just above the plasmon, is looked for only where the plasmon lies under 5 eV.", "At 633 nm, depending on the polarisation, it reflects 52% along a, 54% along b and 47% along c, a contrast of 6 points by the unrounded values.", "The absorption of a small sphere of it in water has no strong, clear peak between 0.5 and 5 eV, but rises to 43 μm² per μm³ by 5 eV. The sphere's plasmon needs ε₁ near −3.5 and a small ε₂.", "From 4.41 eV to 5.06 eV, ε₁ is negative for one polarisation and positive for another, and that is the widest of several such stretches. But to count as hyperbolic it has to be larger in size than ε₂ in both, and no such range is 0.05 eV wide. Within that stretch it comes nearest at 4.70 eV, where ε is −2.2 + 16i along a, −1.5 + 12i along b and 1.7 + 13i along c."]}, "run_times": {"this_property": ["r²SCAN single point with independent-particle optics (12 atoms, 288 k-points, 72-point k-mesh for the optics, 182 bands, k·p interpolation between the k-points): 2.5 min on 4 vCPUs (AMD EPYC)."]}}